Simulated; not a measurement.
{"formula": "YAg7F12", "space_group": "P-1", "property": "band gap", "method": {"name": "HSE06, without phonons or spin–orbit coupling", "program": "dft", "known_error": "We have no test on such magnets, and in our tests on 44 magnetic insulators of 3d metals HSE06 missed the measured gap by 0.7 eV on average."}, "notes": ["Whether the gap is direct is judged in the zone of the magnetic cell, which is twice as large as the crystal's primitive cell and folds its bands.", "The remaining notes are on the crystal's structure and ground state.", "r²SCAN can choose the wrong magnetic order, or give one to a crystal that really has none."], "values": {"band_gap_eV": 1.81, "gap_type": "indirect", "least_direct_gap_eV": 1.85, "sizes_of_the_largest_moments_within_atomic_spheres_μB": {"Ag": 0.58, "F": 0.12}}, "structure": {"cell": {"a": 6.486, "b": 7.057, "c": 7.5, "alpha": 89.52, "beta": 79.52, "gamma": 66.35}, "sites": [["Ag", "1a", 0, 0, 0], ["Ag", "2i", 0.0371, 0.4974, 0.199], ["Ag", "2i", 0.448, 0.4188, 0.7974], ["Ag", "2i", 0.4655, 0.9196, 0.7763], ["Y", "1b", 0, 0, 0.5], ["F", "2i", 0.0102, 0.795, 0.7166], ["F", "2i", 0.0999, 0.1674, 0.6837], ["F", "2i", 0.2614, 0.6709, 0.9963], ["F", "2i", 0.3231, 0.2262, 0.9622], ["F", "2i", 0.3692, 0.8491, 0.3868], ["F", "2i", 0.3855, 0.4087, 0.3388]], "relaxed_in": "r²SCAN", "starting_structure": "a calculated one from the Alexandria database"}, "ground_state": {"method": "r²SCAN", "program": "dft", "energy_above_hull_meV_per_atom": 72, "band_gap_eV": 0.55, "magnetic_order": "antiferromagnetic"}, "notes_on_the_results": {"notes": ["The remaining notes are on the crystal's structure and ground state.", "The crystal's relaxation began in space group R-3 with 20 atoms in the primitive cell, and didn't keep that symmetry."]}, "run_times": {"this_property": ["HSE06 single point with band energies (40 atoms, 12 k-points, bands at 9 k-points, spin-polarised): 2.4 min on 32 vCPUs (Intel Xeon).", "PBEsol+U single point (40 atoms, 6 k-points, spin-polarised): 37 s on 4 vCPUs (Intel Xeon).", "PBEsol+U single point (40 atoms, 6 k-points, spin-polarised): 17 s on 16 vCPUs (Intel Xeon).", "PBEsol+U search for the lowest filling of the orbitals (40 atoms, 6 k-points, spin-polarised, light settings): 45 s on 4 vCPUs (Intel Xeon).", "HSE06 single point with band energies (40 atoms, 12 k-points, bands at 9 k-points, spin-polarised): 15 min on 32 vCPUs (Intel Xeon).", "Together these used 9.7 vCPU-hours."]}}